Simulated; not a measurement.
{"formula": "RbGe3As3", "space_group": "Pnma", "property": "point defect", "of": {"defect": "Rb vacancy"}, "method": {"name": "HSE06 supercell at one k-point, with the atoms held where r²SCAN+rVV10 left them after a search in PBEsol, and corrected for its size", "program": "VASP 6.6.1, with our DFT code for the band gap and the permittivities, and pydefect 0.10.1 for the correction"}, "notes": ["Charges from +3 to −1 were calculated, in a supercell of 84 atoms whose images lie 10.0 Å apart. There, at one mean-value k-point, away from Γ, VASP relaxed eight defect structures with PBEsol, and then, with r²SCAN+rVV10, the best at each charge that the defect held. A relaxation stops, often at its first step in the second functional, once it is predicted to gain under 4 meV more in the first or 8 meV in the second, and that gain is counted. One that runs out of steps may have up to 50 meV left. The size correction (after Kumagai and Oba) uses a static permittivity of 9.3 to 14.5 by axis.", "A shallow level's depth isn't the hybrid's own, since the model takes its mass and permittivity from the study in r²SCAN."], "caution": "Some of these results are doubtful; see the notes after them.", "values": {"host_band_gap_eV": 1.22, "stable_charges": [0, -1], "transition_levels": [{"charges": "0/-1", "above_valence_band_eV": 0.06, "below_conduction_band_eV": 1.16, "kind": "shallow acceptor"}]}, "structure": {"cell": {"a": 9.999, "b": 3.823, "c": 19.118}, "sites": [["Rb", "4c", 0.2265, 0.25, 0.0424], ["Ge", "4c", 0.0181, 0.25, 0.6336], ["Ge", "4c", 0.311, 0.25, 0.342], ["Ge", "4c", 0.4117, 0.25, 0.7446], ["As", "4c", 0.0409, 0.25, 0.8663], ["As", "4c", 0.1156, 0.25, 0.4164], ["As", "4c", 0.2406, 0.25, 0.2209]], "relaxed_in": "r²SCAN+rVV10", "starting_structure": "a calculated one from the Materials Project"}, "ground_state": {"method": "r²SCAN+rVV10", "program": "our DFT code", "energy_above_hull_meV_per_atom": 0, "magnetic_order": "none"}, "notes_on_the_results": {"notes": ["VASP then ran HSE06 on two of the defect's structures and on the perfect cell, with the atoms held. Those are the states that were stable in r²SCAN or might become so, and the hybrid hasn't tested any other charge. The valence-band top is the perfect cell's highest level, moved by r²SCAN's step from its k-point to the true top, and the gap of 1.2 eV is HSE06's by our DFT code.", "As the Fermi level rises through the gap, the defect's charge goes from 0 to −1. (0/−1) is shallow: no deeper state of its hole was found, and a hydrogen-like model with a calculated band mass of 0.65 free-electron masses binds it by roughly 0.06 eV. No positive state was found to be stable in the gap.", "Counting from the valence-band top, the study from r²SCAN+rVV10's energies, in the same gap, has (0/−1) shallow, about 0.06 eV from the valence-band top by a hydrogen-like model.", "At a charge of −1, its 7 nearest As (at first 3.42 to 3.97 Å away) move by under 0.05 Å on average, its 2 nearest Ge (at first 3.64 Å away) move by under 0.05 Å on average, and its 2 nearest Rb (at first 3.82 Å away) move about 0.25 Å inwards.", "In HSE06 some of the charge is in a band at a charge of 0, so that state is left out.", "These further numbers aren't settled. A state at a charge of 0 isn't counted, since some of the charge is in a band. If it is counted, then by HSE06's own states, at 0 and −1, (0/−1) lies 0.11 eV above the valence-band top. The energy of so spread a hole depends on the cell. At its one k-point, the perfect crystal's highest filled level lies 0.07 eV below the valence-band top, and the hole gains up to 0.06 eV by exchange with itself.", "The remaining notes are on the crystal's structure and ground state.", "At its size, the gap in r²SCAN+rVV10 is typically 20 to 40% too narrow, by our tests, and can be under half the real one."], "on_the_method": {"known_error": "This sort of defect wasn't checked systematically, but donors' levels deeper than 0.1 eV were 0.3 eV from measured ones on average, and anion vacancies' 0.5 eV."}}, "run_times": {"this_property": ["Our DFT code, r²SCAN single point (28 atoms, 12 k-points): 31 s on 4 vCPUs (Intel Xeon Platinum 8488C).", "Our DFT code, r²SCAN single point (28 atoms, 72 k-points): 12 s on 16 vCPUs (AMD EPYC).", "Our DFT code, r²SCAN single point with band energies, 2 runs (28 atoms): 16 s (32 k-points, bands at 4 k-points) and 25 s (12 k-points, bands at 46 k-points) on 16 vCPUs (AMD EPYC).", "Our DFT code, r²SCAN single point with band energies, 2 runs (28 atoms, 12 k-points): 27 s (bands at 15 k-points) and 34 s (bands at 7 k-points) on 4 vCPUs (Intel Xeon 6975P-C).", "Our DFT code, HSE06 single point with band energies (28 atoms, 18 k-points, bands at 4 k-points): 6.1 min on 32 vCPUs (AMD EPYC).", "Our DFT code, r²SCAN DFPT Γ-point phonons, permittivity and Born charges with their ground state (28 atoms, 32 k-points, 216-point k-mesh for the density and further k-points of its own for the field's response): 5.0 min on 32 vCPUs (AMD EPYC).", "pydefect, finite-size charge corrections, 8 runs: 2 to 4 s each on 4 vCPUs (AMD EPYC), summing to 21 s.", "Its runs, timed or not, include those on the perfect crystal, and the semilocal search for the defect's structures."]}}